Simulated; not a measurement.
{"formula": "Ti4Ni3Rh", "space_group": "R-3m", "property": "electric field gradients and quadrupole couplings", "method": {"name": "r²SCAN", "program": "our DFT code", "known_error": "In our tests on 74 crystals, none a known magnet or with a U, 83 quadrupole couplings lay typically 10% from the measured ones, but small ones can be far off, and in four salts with nearly degenerate d orbitals Fe's Mössbauer splittings were mostly 1.6 to 3 times too large."}, "notes": ["The gradients are for atoms at rest. Vzz is the tensor's principal value of largest size. A coupling is the size of eQVzz/h, for the isotope's tabulated quadrupole moment Q (Stone, IAEA, INDC(NDS)-0833, 2021). A site's number counts its element's sites in the structure's order.", "The gradients are those of the magnetic state, whose order, uneven filling of the orbitals or slight distortion can give a site a gradient or an asymmetry that the structure's symmetry forbids. Where it makes a site's atoms differ, the largest is given. An NQR line leaves out the hyperfine field of that order, which would split it.", "The remaining notes are on the crystal's structure and ground state.", "r²SCAN can give a metal moments that are too large, or that the real one lacks, and can choose the wrong order."], "caution": "Some of these results are doubtful; see the notes after them.", "structure": {"cell": {"a": 4.256, "c": 21.025}, "sites": [["Ti", "6c", 0, 0, 0.1198], ["Ti", "6c", 0, 0, 0.3698], ["Ni", "3a", 0, 0, 0], ["Ni", "6c", 0, 0, 0.2408], ["Rh", "3b", 0, 0, 0.5]], "relaxed_in": "r²SCAN", "starting_structure": "a calculated one from the Alexandria database"}, "values": {"sites": {"Ti1": {"Vzz_1e21_V_per_m2": 0.57, "asymmetry": 0.0, "Vzz_axis": "along c (towards a neighbouring Ni)", "isotope": "49Ti", "quadrupole_coupling_size_MHz": 3.42, "highest_NQR_line_MHz": 0.732}, "Ti2": {"Vzz_1e21_V_per_m2": -0.52, "asymmetry": 0.0, "Vzz_axis": "along c (along its bonds to Ni and Rh)", "isotope": "49Ti", "quadrupole_coupling_size_MHz": 3.09, "highest_NQR_line_MHz": 0.662}, "Ni1": {"Vzz_1e21_V_per_m2": 0.45, "asymmetry": 0.0, "isotope": "61Ni", "quadrupole_coupling_size_MHz": 1.76, "highest_NQR_line_MHz": 0.881}, "Ni2": {"Vzz_1e21_V_per_m2": -0.26, "asymmetry": 0.0, "isotope": "61Ni", "quadrupole_coupling_size_MHz": 1.0, "highest_NQR_line_MHz": 0.501}, "Rh": {"Vzz_1e21_V_per_m2": -3.17, "asymmetry": 0.0}}}, "ground_state": {"method": "r²SCAN", "program": "our DFT code", "energy_above_hull_meV_per_atom": 64, "magnetic_order": "ferromagnetic", "kind_of_order_is_decided_in_this_method": false}, "notes_on_the_results": {"notes": ["The gradient at Ni1 and Ni2 is less sure than the known error says. In our repeats of gradients over 0.3 × 10²¹ V/m² that passed our other checks, our DFT code's and VASP's sizes differed by over a quarter at 17 of 48 sites of Ni and 12 of 44 of Ir, against 4% of all others.", "At Ni1, Ni2 and Rh, a coarser mesh of k-points may change the gradient by up to a quarter, or by 0.04 × 10²¹ V/m² where it is small.", "The remaining notes are on the crystal's structure and ground state.", "The magnetic order is undecided, since the lowest states are too close to rank with confidence."]}, "run_times": {"this_property": ["Our DFT code, r²SCAN single point with electric field gradients, 2 runs (8 atoms, spin-polarised): 69 s (1,728 k-points) and 4.0 min (4,000 k-points) on 16 vCPUs (AMD EPYC)."]}}